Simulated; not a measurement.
{"formula": "FeAs2", "space_group": "Pnnm", "property": "dielectric response", "method": {"name": "r²SCAN perturbation theory, at 0 K", "program": "dft", "known_error": "In our tests against measurements, in r²SCAN, electronic permittivities over 5, in transition metals' compounds, were typically 16% too high (12 crystals), and static ones from 20 to 40 were 16% off (20, mostly measured at room temperature)."}, "notes": ["In our tests on crystals that have gaps under 1.5 eV and no Pb or Bi, the electronic permittivity was up to 40% off.", "The indices and the reflectance, at normal incidence, hold well below the gap and above the vibrations, and the polarisability is by Clausius and Mossotti's relation. A single permittivity is a mean over directions, and the single index and the reflectance follow from the mean electronic permittivity. The principal indices are listed lowest first, and the birefringence is their spread.", "Tensors have x along a and y in the plane of a and b, and a Born tensor is that of the atom at its site's listed position, with a row for each direction of the field.", "The listed frequencies are harmonic, at Γ and transverse, with each degenerate set given once. Stability away from Γ wasn't calculated."], "structure": {"cell": {"a": 5.25, "b": 5.966, "c": 2.873}, "sites": [["Fe", "2a", 0, 0, 0], ["As", "4g", 0.1787, 0.363, 0]], "relaxed_in": "r²SCAN", "starting_structure": "a measured one from the Crystallography Open Database"}, "values": {"static_permittivity": 35.2, "electronic_permittivity": 21.8, "ionic_permittivity": 13.4, "refractive_index": 4.67, "principal_refractive_indices": [4.432, 4.603, 4.955], "birefringence": 0.524, "reflectance_below_the_gap": 0.419, "electronic_polarisability_Å3_per_formula_unit": 9.39, "static_permittivity_tensor": [[31.1, 0, 0], [0, 32.9, 0], [0, 0, 41.6]], "electronic_permittivity_tensor": [[21.2, 0, 0], [0, 24.6, 0], [0, 0, 19.6]], "born_charges_e": [{"site": "Fe", "mean": -5.83, "tensor": [[-5.7, 0.45, 0], [0.74, -4.93, 0], [0, 0, -6.86]]}, {"site": "As", "mean": 2.91, "tensor": [[2.85, 0.15, 0], [-0.15, 2.46, 0], [0, 0, 3.43]]}], "infrared_active_frequencies_cm-1": [169, 196, 240, 266, 276, 313, 338], "permittivity_that_each_adds": [0.58, 0.51, 7.32, 1.11, 0.02, 2.76, 1.11], "other_optical_frequencies_cm-1": [135, 147, 154, 239, 240, 247, 280, 284], "highest_polar_longitudinal_frequency_cm-1": 371}, "ground_state": {"method": "r²SCAN", "program": "dft", "energy_above_hull_meV_per_atom": 0, "magnetic_order": "none"}, "notes_on_the_results": {"notes": ["Of the 13.4 that the ions add to the mean permittivity, 7.32 comes from the vibration at 240 cm⁻¹ (kinetic energy 73% Fe and 27% As), 2.76 from that at 313 cm⁻¹ (68% Fe and 32% As) and 1.11 from that at 266 cm⁻¹ (87% Fe and 13% As). The lowest vibration that adds 0.1 or more is at 169 cm⁻¹ (90% As and 10% Fe), and adds 0.58. The polar vibrations' mean frequency, weighted by what each adds and taken over inverse squares, is 250 cm⁻¹.", "The lowest optical vibration's kinetic energy is 98% As, and the highest one's 76% Fe and 24% As.", "The structure's symmetry forbids piezoelectricity.", "The remaining notes are on the crystal's structure and ground state.", "At its size, the gap in r²SCAN is typically 20 to 40% too narrow, by our tests, and can be under half the real one."]}, "run_times": {"this_property": ["r²SCAN DFPT Γ-point phonons, permittivity and Born charges with their ground state (6 atoms, 440 k-points, 1,760-point k-mesh for the field's response in a reduced basis): 6.9 min on 16 vCPUs (AMD EPYC)."]}}